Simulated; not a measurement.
{"material": "Pm-3m Ti₃AlC(100) on P6/mmm YSi₂(10-10)", "family": "joints between two conductors", "design": {"substrate": "YSi2 P6/mmm", "film": "Ti3AlC", "fit": 1}, "method": "One abrupt interface between two stoichiometric slabs in vacuum, at 0 K, with the film strained to the substrate. Indices are on the axes of each space group's standard setting. Each crystal was relaxed beforehand in r²SCAN+rVV10 in VASP. The learned potential PET-MAD ranked its faces and endings, and with D3 chose the arrangement, and but for magnetic metals and some other magnets set the film's thinning and inner displacements and each slab's far face, which DFT holds as they are. r²SCAN+rVV10 in our DFT code (PAW, 480 eV, dipole correction) relaxed up to 6 Å on each side of the interface, and the same atoms of each slab alone, for up to three pairs of endings. The values are those of the pair with the highest work of separation less the cost of its two cuts, which is the potential's less what the bare slabs gain in DFT.", "check_against_measurements": {"summary": "The works were compared with published values for 30 pairs. The 6 pairs of solid elements, whose values rest on estimated surface energies, were 0.27 J/m² off (root mean square), but the 24 of a metal on a carbide, nitride or boride, mostly measured as liquid drops and then raised by 28% (the median by which the solid metals' calculated surface energies exceed their liquids' measured surface tensions), were 1.3 J/m² too high on average, and their differences hardly beat predicting none (1.15 against 1.26 J/m²). The work functions of 41 faces, nearly all of elements, were 0.31 eV off, and 0.11 eV too low on average. Works between other compounds, and the distance, are unchecked. About a fifth of the library was added after this comparison: most of its magnets, ordered alloys and semimetals, every crystal of over 24 atoms, and those with Pr, Nd or a noble gas.", "properties": {"work of separation": {"bar": "missed, with an error in a change of 1.18 J/m², against a bar of 0.45 and 1.44 for predicting no change", "least_change_taken_as_resolved": "1.45 J/m²"}, "contact potential": {"bar": "missed, with an error in a change of 0.41 eV, against a bar of 0.30 and 0.82 for predicting no change", "least_change_taken_as_resolved": "0.45 eV"}}}, "warnings": ["Nothing tests how far the two crystals would react in time, or whether this interface could be grown. Other faces, endings or oxygen contents can give very different values."], "substrate": {"formula": "YSi2", "space_group": "P6/mmm", "lattice_lengths_A": [4.067, 4.067, 3.975], "face": "(10-10)", "cells_in_the_ending": 1, "outer_planes_before_relaxing": "Si, Y at 1.2 Å, Si at 2.3 Å", "on_the_relaxed_bare_face": "each element's outermost atom lies at a depth of 0.0 Å for Si and 1.1 Å for Y", "bare_work_function_eV": 4.56}, "film": {"formula": "Ti3AlC", "space_group": "Pm-3m", "lattice_lengths_A": [4.163, 4.163, 4.163], "face": "(100)", "cells_in_the_ending": 1, "outer_planes_before_relaxing": "Ti₂C, TiAl at 2.1 Å", "on_the_relaxed_bare_face": "each element's outermost atom lies at a depth of 0.0 Å for C, 0.3 Å for Ti and 2.3 Å for Al", "note": "The lattice lengths are the unstrained crystal's, and the bare levels the strained film's.", "bare_work_function_eV": 4.43}, "fit": "1 cell of Ti₃AlC(100) on 1 of YSi₂(10-10), with [001] along [0001], in 16.2 Å² and 27 atoms; the film is strained by −2.3% and −4.5% in the plane and +2.4% along its normal", "values": {"work_of_separation_J_per_m2": 4.13, "shortest_distance_across_A": 2.57, "contact_potential_eV": -0.13}, "standard_errors": {}, "definitions": {"work_of_separation_J_per_m2": "The energy to part the interface into two relaxed slabs, with the film still strained.", "shortest_distance_across_A": "The shortest distance between an atom of the substrate and one of the film.", "contact_potential_eV": "The film's work function less the substrate's, on the bare faces that join."}, "search": ["the learned potential PET-MAD, with D3's dispersion, relaxed 32 placings of 2 pairs of endings, and has a work of separation of 4.37 J/m² for this one", "YSi₂ ends, before relaxing and in one cell of its face, in Si, Y at 1.2 Å, Si at 2.3 Å", "Ti₃AlC ends, before relaxing and in one cell of its face, in Ti₂C, TiAl at 2.1 Å"], "other_endings": ["in the same DFT with Ti₃AlC ending in TiAl, Ti₂C at 2.1 Å, which ranks 0.81 J/m² behind: contact potential −0.51 eV and work of separation 3.32 J/m², with a bare work function of 4.05 eV for Ti₃AlC and Ti–Si nearest across (its joined cell's furthest atom, of Y, moved 0.14 Å)"], "bonding": "shortest distance across 2.57 Å (Ti–Si, the film's atom first); contacts within 1.17 times their covalent radii and 0.7 Å of both atoms' shortest: Ti–Si 24.7 per nm² at 2.57–2.58 Å, C–Y 6.2 per nm² at 2.87 Å", "structure": {"cell_A": [[3.975, 0.0, 0.0], [0.0, 4.067, 0.0], [0.0, 0.0, 38.4]], "symbols": "Si Y Si Si Y Si Si Y Si Si Y Si Ti Al Ti Ti C Ti Al Ti Ti C Ti Al Ti Ti C", "substrate_atoms": 12, "positions_from_the_learned_potential_A": [[1.99, 4.06, 6.73], [0.0, 2.03, 7.81], [1.99, 4.06, 9.01], [1.99, 2.03, 10.21], [3.97, 4.07, 11.41], [1.99, 2.03, 12.52], [1.99, 4.07, 13.7], [3.97, 2.03, 14.83], [1.98, 4.06, 16.03], [1.99, 2.03, 17.15], [3.97, 4.06, 18.45], [1.99, 2.03, 19.47], [3.97, 4.06, 31.67], [1.99, 2.03, 31.63], [0.0, 2.03, 29.6], [1.98, 4.06, 29.62], [3.97, 4.06, 29.6], [0.0, 4.06, 27.5], [1.99, 2.03, 27.48], [0.0, 2.03, 25.38], [1.98, 4.06, 25.39], [3.97, 4.06, 25.38], [0.0, 4.06, 23.28], [1.99, 2.03, 23.27], [3.97, 2.03, 21.11], [1.98, 4.06, 21.08], [3.97, 4.06, 21.18]], "relaxed_positions_A": [[1.99, 4.06, 6.73], [0.0, 2.03, 7.81], [1.99, 4.06, 9.01], [1.99, 2.03, 10.21], [3.97, 4.07, 11.41], [1.99, 2.03, 12.52], [1.99, 4.07, 13.7], [3.98, 2.03, 14.81], [1.99, 4.06, 15.98], [1.99, 2.03, 17.06], [3.97, 4.06, 18.34], [1.99, 2.03, 19.44], [3.97, 4.06, 31.72], [1.99, 2.03, 31.68], [0.0, 2.03, 29.66], [1.98, 4.06, 29.67], [3.97, 4.06, 29.66], [-0.0, 4.06, 27.55], [1.99, 2.03, 27.53], [-0.0, 2.03, 25.43], [1.99, 4.06, 25.43], [3.97, 4.06, 25.43], [-0.0, 4.06, 23.3], [1.99, 2.03, 23.31], [3.97, 2.03, 21.07], [1.99, 4.06, 21.03], [3.97, 4.06, 21.21]], "largest_force_eV_per_A": 0.03}, "run_times": ["structure search with the learned potential PET-MAD and D3 (27 atoms): 92 s on 16 vCPUs (AMD EPYC).", "r²SCAN+rVV10 relaxation of a slab in our DFT code, 5 runs (12 to 27 atoms): 16 to 59 s each on 16 vCPUs (AMD EPYC).", "r²SCAN+rVV10 single point of a slab in our DFT code, 5 runs (12 to 27 atoms): 8 to 33 s each on 16 vCPUs (AMD EPYC)."]}